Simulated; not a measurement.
{"formula": "BaMgPdSn2", "space_group": "P4/nmm", "property": "optical response and colour of a metal", "method": {"name": "r²SCAN", "program": "dft", "known_error": "In our tests on 21 metals, its reflectance near 633 nm missed the measured one by 4 percentage points in the median, but by 19 to 28 in copper, TiN and AuAl₂, and in an earlier test by 38 in VN."}, "notes": ["The spectrum is that of independent particles, without local fields or spin–orbit coupling. The free electrons' damping isn't calculated, but taken as 0.1 eV. The transitions between bands are smeared by 0.1 eV, and their lifetimes, which would smooth peaks and dips, are left out.", "A reflectance is a flat surface's at normal incidence, and the colour is that of its mirror reflection in daylight. They and ε are means over polarisations. The film is free-standing and has that mean ε, and the sunlight is AM1.5G. The sphere is far smaller than the wavelength, and a value for a range is a mean over photon energy. The dip is the lowest clear local minimum from 390 to 750 nm, and its place is only rough.", "The lowest plasmon is taken as the first energy at which ε₁ rises through zero with an ε₂ under 2, or under 5 if that zero is sharp. The strongest peak of energy loss can lie far higher. Over 8 eV ε₁ often grazes zero, so the plasmon can be many eV wide, and another zero could have counted. Its energy hasn't been tested against measurement."], "structure": {"origin_choice": 2, "cell": {"a": 4.781, "c": 11.684}, "sites": [["Ba", "2c", 0.25, 0.25, 0.2625], ["Mg", "2a", 0.75, 0.25, 0], ["Pd", "2c", 0.25, 0.25, 0.615], ["Sn", "2b", 0.75, 0.25, 0.5], ["Sn", "2c", 0.25, 0.25, 0.8488]], "relaxed_in": "r²SCAN", "starting_structure": "a calculated one from the Open Quantum Materials Database"}, "values": {"unscreened_plasma_energy_of_free_electrons_eV": 4.16, "least_unscreened_plasma_energy_over_polarisations_eV": 2.97, "polarisation_of_plasmon_and_onset": "across c", "lowest_plasmon_eV": 11.18, "interband_onset_eV": null, "reflectance_percent": {"450 nm": 38, "550 nm": 43, "633 nm": 42, "650 nm": 41}, "permittivity_at_633_nm": {"ε1": 0.85, "ε2": 11}, "dip_in_reflectance": {"wavelength_nm": 440, "reflectance_percent": 38}, "interband_ε2": {"0.5 eV": 54, "0.75 eV": 36, "1 eV": 22, "1.25 eV": 19, "1.5 eV": 13, "2 eV": 11, "3 eV": 10, "5 eV": 5.3}, "colour_CIELAB": {"L*": 71, "a*": -1, "b*": 3, "C*": 3}, "sunlight_absorbed_by_an_opaque_piece_percent": 45, "daylight_through_a_10_nm_film_percent": 38, "width_of_hyperbolic_range_eV": 0.0, "absorption_of_a_small_sphere_in_water_um2_per_um3": {"400 to 700 nm": 21, "700 to 1350 nm": 9.2}, "mean_interband_ε2_from_800_to_2500_nm": 27}, "ground_state": {"method": "r²SCAN", "program": "dft", "energy_above_hull_meV_per_atom": 25, "magnetic_order": "none"}, "notes_on_the_results": {"notes": ["The free electrons' plasma energy is 4.16 eV (4.6 across c and 3.0 along c). The plasmon is given for light polarised across c, where the crystal conducts best. That polarisation's ε₁ first rises through zero at 2.22 eV, but with an ε₂ of 10 that is too damped to count as a plasmon. The lowest zero that is sharp, or has little loss, is the plasmon at 11.18 eV.", "Up to 8 eV, the mean ε₂ of the transitions between bands has a local peak of 12 at 3.4 eV. For light polarised across c, the ε₂ of the transitions between bands is already over 1 at 0.3 eV, the lowest energy that is looked at, so no onset is given. A clear window, in which it stays under 1 just above the plasmon, is looked for only where the plasmon lies under 5 eV.", "At 633 nm, by axis, ε is −0.39 + 11i across c and 3.3 + 9.2i along c. Depending on the polarisation, it reflects 45% across c and 36% along c, a contrast of 9 points.", "Between 0.5 and 5 eV, a small sphere of it in water absorbs with its most prominent peak at 1.76 eV, where its cross-section for each volume is 22 μm² per μm³ and ε is −2.9 + 5.9i for the polarisation that absorbs most. By 5 eV that cross-section has risen further, to 99. The sphere's plasmon needs ε₁ near −3.5 and a small ε₂.", "From 1.83 eV to 2.21 eV, ε₁ is negative for one polarisation and positive for another, and that is the widest of several such stretches. But to count as hyperbolic it has to be larger in size than ε₂ in both, and no such range is 0.05 eV wide. Within that stretch it comes nearest at 1.85 eV, where ε is −0.91 + 10i across c and 0.73 + 6.7i along c."]}, "run_times": {"this_property": ["r²SCAN single point with independent-particle optics (10 atoms, 256 k-points, 128-point k-mesh for the optics, 162 bands, k·p interpolation between the k-points): 2.2 min on 4 vCPUs (AMD EPYC)."]}}